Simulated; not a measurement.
{"formula": "Sc2Ni12P7", "space_group": "P-6", "property": "optical response and colour of a metal", "method": {"name": "r²SCAN", "program": "dft", "known_error": "In our tests on 21 metals, its reflectance near 633 nm missed the measured one by 4 percentage points in the median, but by 19 to 28 in copper, TiN and AuAl₂, and in an earlier test by 38 in VN."}, "notes": ["The spectrum is that of independent particles, without local fields or spin–orbit coupling. The free electrons' damping isn't calculated, but taken as 0.1 eV. The transitions between bands are smeared by 0.1 eV, and their lifetimes, which would smooth peaks and dips, are left out.", "A reflectance is a flat surface's at normal incidence, and the colour is that of its mirror reflection in daylight. They and ε are means over polarisations. The film is free-standing and has that mean ε, and the sunlight is AM1.5G. The sphere is far smaller than the wavelength, and a value for a range is a mean over photon energy.", "The lowest plasmon is taken as the first energy at which ε₁ rises through zero with an ε₂ under 2, or under 5 if that zero is sharp. The strongest peak of energy loss can lie far higher. Over 8 eV ε₁ often grazes zero, so the plasmon can be many eV wide, and another zero could have counted. Its energy hasn't been tested against measurement."], "values": {"unscreened_plasma_energy_of_free_electrons_eV": 1.8, "least_unscreened_plasma_energy_over_polarisations_eV": 1.19, "polarisation_of_plasmon_and_onset": "along c", "lowest_plasmon_eV": 20.56, "interband_onset_eV": null, "reflectance_percent": {"450 nm": 41, "550 nm": 47, "633 nm": 48, "650 nm": 48}, "permittivity_at_633_nm": {"ε1": 1.2, "ε2": 16}, "interband_ε2": {"0.5 eV": 88, "0.75 eV": 48, "1 eV": 39, "1.25 eV": 28, "1.5 eV": 21, "2 eV": 16, "3 eV": 12, "5 eV": 7.6}, "colour_CIELAB": {"L*": 74, "a*": -1, "b*": 6, "C*": 6}, "sunlight_absorbed_by_an_opaque_piece_percent": 46, "daylight_through_a_10_nm_film_percent": 31, "width_of_hyperbolic_range_eV": 0.0, "absorption_of_a_small_sphere_in_water_um2_per_um3": {"400 to 700 nm": 17, "700 to 1350 nm": 6.1}, "mean_interband_ε2_from_800_to_2500_nm": 40}, "structure": {"cell": {"a": 8.92, "c": 3.574}, "sites": [["Sc", "1a", 0, 0, 0], ["Sc", "1d", "1/3", "2/3", 0.5], ["Ni", "3j", 0.1021, 0.3965, 0], ["Ni", "3j", 0.3908, 0.2122, 0], ["Ni", "3k", 0.0498, 0.7677, 0.5], ["Ni", "3k", 0.5411, 0.1138, 0.5], ["P", "1e", "2/3", "1/3", 0], ["P", "3j", 0.0793, 0.6281, 0], ["P", "3k", 0.2557, 0.0399, 0.5]], "relaxed_in": "r²SCAN", "starting_structure": "a measured one from the Crystallography Open Database"}, "ground_state": {"method": "r²SCAN", "program": "dft", "energy_above_hull_meV_per_atom": 0, "magnetic_order": "none"}, "notes_on_the_results": {"notes": ["The free electrons' plasma energy is 1.80 eV (1.2 across c and 2.6 along c). The plasmon is given for light polarised along c, where the crystal conducts best. That polarisation's ε₁ first rises through zero at 1.48 eV, but with an ε₂ of 14 that is too damped to count as a plasmon. The lowest zero that is sharp, or has little loss, is the plasmon at 20.56 eV.", "For light polarised along c, the ε₂ of the transitions between bands is already over 1 at 0.3 eV, the lowest energy that is looked at, so no onset is given. A clear window, in which it stays under 1 just above the plasmon, is looked for only where the plasmon lies under 5 eV.", "At 633 nm, depending on the polarisation, it reflects 51% across c and 43% along c, a contrast of 8 points.", "The absorption of a small sphere of it in water has no strong, clear peak between 0.5 and 5 eV, but rises to 51 μm² per μm³ by 5 eV. The sphere's plasmon needs ε₁ near −3.5 and a small ε₂.", "From 1.48 eV to 1.94 eV, ε₁ is negative for one polarisation and positive for another, and that is the widest of several such stretches. But to count as hyperbolic it has to be larger in size than ε₂ in both, and no such range is 0.05 eV wide. Within that stretch it comes nearest at 1.81 eV, where ε is −1.9 + 18i across c and 1.5 + 13i along c."]}, "run_times": {"this_property": ["r²SCAN single point with independent-particle optics (21 atoms, 300 k-points, 150 empty bands): 63 min on 16 vCPUs (AMD EPYC)."]}}